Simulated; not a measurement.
{"formula": "Ce3Al", "space_group": "P6_3/mmc", "property": "sound speeds, the Debye temperature, and rough estimates of the thermal conductivity", "method": {"name": "Christoffel's equation for sound, starting from the crystal as relaxed in vdW-DF-cx", "program": "VASP 6.6.1", "in_general": "The elastic constants, from strained cells in the ground state's own method, give the speeds and the Debye temperature. Cahill's model gives the conductivity of a glass, and Slack's formula a rough one for the crystal, with no scattering calculated and the anharmonicity guessed from Poisson's ratio. In our test on 51 measured crystals, with r²SCAN's elastic constants, Slack's was typically off by a factor of 2.6, either way. The ground state's own program gives the stresses. Our own scripts fit the elastic constants to them, and apply the published formulas."}, "structure": {"cell": {"a": 6.621, "c": 5.135}, "sites": [["Ce", "6h", 0.8192, 0.6384, 0.25], ["Al", "2c", "1/3", "2/3", 0.25]], "relaxed_in": "vdW-DF-cx", "starting_structure": "a measured one from the Crystallography Open Database"}, "values": {"longitudinal_sound_speed_of_a_polycrystal_in_km/s": null, "shear_sound_speed_of_a_polycrystal_in_km/s": null, "Debye_mean_of_the_sound_speeds_in_km/s": null, "highest_sound_speed_in_any_direction_in_km/s": null, "lowest_sound_speed_in_any_direction_in_km/s": null, "acoustic_impedance_of_a_polycrystal_in_MRayl": null, "Debye_temperature_from_the_elastic_constants_in_K": null, "least_lattice_thermal_conductivity_at_300_K_by_Cahill's_model_in_W/(m_K)": null, "lattice_thermal_conductivity_at_300_K_by_Slack's_formula_in_W/(m_K)": null}, "notes_on_the_results": {"notes": ["Sound, from the elastic constants by VASP's vdW-DF-cx: not settled, since a strained cell's calculation failed."]}, "run_times": {"this_calculation": ["The learned potential PET-OMat, finite-difference Hessian to precondition DFT's relaxation, 3 runs (8 atoms): 10 to 11 s each on 4 vCPUs (AMD EPYC), summing to 32 s.", "VASP, vdW-DF-cx relaxation in a fixed cell for the elastic constants, 2 runs (8 atoms, 1,300 k-points, spin-polarised): 15 min (2 steps) and 23 min (4 steps) on 16 vCPUs (AMD EPYC).", "VASP, vdW-DF-cx relaxation in a fixed cell for the elastic constants, unfinished (8 atoms, 1,300 k-points, spin-polarised): 6.0 h on 16 vCPUs (AMD EPYC).", "Together these used 106 vCPU-hours."]}}